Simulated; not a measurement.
{"fragment": "HCOO", "formula": "CHO2", "covered_by": "(MeCp)*, 3 in the cell, or 1.7 a nm²", "abbreviations": {"MeCp": "methylcyclopentadienyl, C6H7"}, "face": "Rh(211)", "about": "Part of a network of reactions for the thermal atomic layer deposition of Rh on itself. The slab was cut from the crystal at rev-vdW-DF2's lattice (a = 3.811 Å), and is 8.4 Å thick, with its lowest 50% of atoms held. It has (111) terraces three atoms wide, between (100) steps. In rev-vdW-DF2's tests of this slab with Cl, CO and an adatom, a finer k-mesh than the energies' moved an energy of adsorption by up to 0.02 eV (1.3%), a wider cell (where the site was the same) by 0.006 eV (0.4%), and more held layers by 0.03 eV (1.7%), where the percentages are of those energies' mean size. The clean slab has no moment in rev-vdW-DF2, but r²SCAN+rVV10 has a magnetic state that is 2 meV an atom lower, which isn't used.", "method": "Plane-wave PAW DFT in our DFT code. rev-vdW-DF2 made the structures and vibrations, from starts that learned potentials proposed, and r²SCAN+rVV10, optB88-vdW and RPBE are single points on those structures. optB88-vdW is close kin to rev-vdW-DF2, so their agreement shows little. RPBE has no dispersion, so it binds large fragments too weakly, to the slab and to each other. A star marks what is adsorbed. Energies are electronic, with no zero-point energy unless they say so. PET-MAD ran with D3 dispersion. The slab is Rh120, with its lowest 60 atoms held, in a cell of 1.78 nm² by 25 Å, with a dipole correction. Its k-mesh is 2×2 shifted for structures and 2×2 shifted for energies, which are extrapolated from a Gaussian smearing of 0.2 eV. Each energy had a search for lower electronic states. rev-vdW-DF2's also tested for a magnet, and the other methods have spin only where it found one. In a bond or a structure the slab's atoms are marked (s) and the layer's (l), and z is from the slab's highest atom under the layer alone. Atoms count as bonded within 1.22 times the sum of their covalent radii plus 0.1 Å, and hollows of different stacking aren't told apart. Wavenumbers are with the slab held still, so by the reduced mass the stretch of a bond to one of its atoms is too low, by up to about half where that atom is much the lighter. The layer is held still too, so the stretch of a heavy atom's bond to one of its light atoms can be several times too low. The layer's copies are spectators, and whatever the equation names is added to them. Every structure has that same count, which stay whole on the slab but are arranged anew, and its energy is taken against the layer alone, as its own search arranged it, which needn't be the lowest way. What is added can squeeze the spectators into the rest of a small cell, which can cost more than on a wide face at this coverage. Only a metal atom that is added, bare or in a complex, may bond to spectators, and not if one of its ligands is their like. Any other bond to one counts as another species, and so as another step. Whether such a layer would form, or last at a process's temperature, isn't tested here.", "the_layer_alone_in_rev-vdW-DF2": {"copies_by_their_bonds": {"C to 1 Rh (×5)": 3}}, "known_errors": ["Against 9 binding energies of H, O and small molecules on Ru, Rh and Ir, derived from measurements, the mean absolute error was 0.33 eV (29% of the mean size) in rev-vdW-DF2, 0.49 (43%) in r²SCAN+rVV10, 0.33 (29%) in optB88-vdW and 0.29 (25%) in RPBE. In rev-vdW-DF2, all of them were too strong. RPBE's error is mostly that of NH₃ and two alkanes, which it binds too weakly or not at all. In rev-vdW-DF2, 7 differences between them of over 0.2 eV (0.61 on average) were 25% off, and 100% had the right sign. So rev-vdW-DF2 missed our pass mark (0.2 eV and 25%, with differences under 50% off and 85% right in sign). Trends between faces are barely tested. No measured case had a halogen, a precursor or a large ligand, or was on Mo or a compound.", "That check is of clean faces. Among spectators only two values were checked, water's binding among O on Ru and CO's barrier to burning among O on Rh (with 0.44 of a layer, against the measured 0.5), and the mean absolute error was 0.18 eV (20% of the mean size) in rev-vdW-DF2, 0.33 (37%) in r²SCAN+rVV10, 0.18 (21%) in optB88-vdW and 0.27 (30%) in RPBE. These are too few for a pass.", "A lower arrangement may exist. A fragment that is no step's reactant has seldom had such a start.", "Of 161 random states and tops on covered faces, a search twice as long from another seed found one lower by over 0.1 eV for 29 (18%), by 1.12 eV at most, and only a higher one for 25. It found one for 1 of the 2 that had none.", "In 14 random cases with no spin in the narrower cells, VASP's r²SCAN+rVV10 gave the saddles' heights over their two ends within 0.008 eV of this program's on average (1.0% of their mean size), and 0.04 eV at worst."], "search": "The learned potential PET-MAD relaxed 66 starts, and then 32 changes to the lowest. Another learned potential relaxed the lowest again. DFT relaxed 4 of the proposed structures.", "reaction": "2 H2O(g) + CH4(g) → HCOO* + 3.5 H2(g)", "its_energy_eV": {"covered": {"rev-vdW-DF2": 0.57, "r²SCAN+rVV10": 0.65, "optB88-vdW": 0.4, "RPBE": 1.31, "range": "0.91 eV, 124% of their mean size (0.25 eV without RPBE)", "signs": "agree"}, "clean": {"rev-vdW-DF2": 0.7, "r²SCAN+rVV10": 0.77, "optB88-vdW": 0.56, "RPBE": 1.43}}, "rise_from_the_clean_face_eV": {"rev-vdW-DF2": -0.13, "r²SCAN+rVV10": -0.12, "optB88-vdW": -0.16, "RPBE": -0.12, "range": "0.04 eV, 30% of their mean size (0.04 eV without RPBE)", "signs": "agree"}, "in_rev-vdW-DF2": {"bonded": "O to 1 Rh (×2)", "bonded_on_the_clean_face": "O to 1 Rh (×2)", "bonds_to_the_slab_Å": {"O1–Rh(s)": [2.1], "O4–Rh(s)": [2.1]}, "own_bonds_Å": {"O1–C2": 1.26, "C2–H3": 1.11, "C2–O4": 1.27}, "bader_charge_e": -0.59, "bader_charges_e": {"O1": -1.11, "C2": 1.58, "H3": 0.06, "O4": -1.11}, "work_function_eV": {"the_layer_alone": 4.05, "with_it": 4.04}, "wavenumbers_cm-1": "57 109 123 290 303 331 738 957 1294 1326 1499 2916", "to_the_nearest_spectators_Å": ["O1–H(l) 2.61", "O4–H(l) 2.71", "O4–H(l) 3.61"], "structure_Å": "O1 0.00 0.00 2.05; C2 0.24 -1.11 2.60; H3 0.26 -1.11 3.71; O4 0.47 -2.23 2.05; Rh(s) -0.13 0.22 -0.03; Rh(s) 0.42 -2.43 -0.04; H(l) 2.25 1.29 1.83; H(l) -0.81 -4.61 2.04; H(l) 4.02 -1.65 1.71"}, "notes": ["Some of the clean face's values are from a cell of another width."], "run_times": ["a search for a fragment's layers with the learned potential PET-MAD (250 atoms): 10,582 s on 16 vCPUs (AMD EPYC).", "anneals by molecular dynamics, and relaxations with a learned potential, and not DFT (159 atoms): 96 s on one shared H100.", "relaxations with a learned potential, and not DFT, 2 runs (159 to 163 atoms): 2 to 3 s each on one shared H100.", "rev-vdW-DF2 relaxation of a slab in our DFT code, 8 runs (159 to 163 atoms): 344 to 1,196 s each on 16 vCPUs (AMD EPYC, Intel Xeon).", "rev-vdW-DF2 single point on a slab in our DFT code, with a search for lower electronic states, 4 runs (159 to 163 atoms): 113 to 1,054 s each on 16 vCPUs (AMD EPYC, Intel Xeon).", "a search for a fragment's poses with the learned potential PET-MAD (124 atoms): 617 s on 16 vCPUs (Intel Xeon).", "a search for a fragment's poses among spectators with the learned potential PET-MAD (163 atoms): 857 s on 16 vCPUs (AMD EPYC).", "r²SCAN+rVV10 single point on a slab in our DFT code, with a search for lower electronic states, 2 runs (159 to 163 atoms): 389 to 660 s each on 16 vCPUs (AMD EPYC, Intel Xeon).", "optB88-vdW single point on a slab in our DFT code, with a search for lower electronic states, 2 runs (159 to 163 atoms): 106 to 123 s each on 16 vCPUs (AMD EPYC).", "RPBE single point on a slab in our DFT code, with a search for lower electronic states, 2 runs (159 to 163 atoms): 109 to 156 s each on 16 vCPUs (AMD EPYC, Intel Xeon).", "rev-vdW-DF2 force constants of an adsorbate by finite differences in our DFT code (163 atoms): 1,339 s on 16 vCPUs (AMD EPYC)."]}